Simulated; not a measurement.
{"what": "Modifying a surface, as before an etch: added HF, on a rearranged form of fluorinated rutile TiO₂(110), with terminal F and bridging F", "coverage": "2 HF molecules in the cell, which is 1.7 per nm², or 1/3 for each (1×1) cell of the unreconstructed face", "series": "The coverage changes, through 1, 2, 4, 6 and 8 in the cell.", "method": "Plane-wave PAW DFT in our DFT code, with a smooth cutoff centred on 570 eV, a Γ-centred 2×2 mesh, a dipole correction, and Gaussian smearing of 0.02 eV, extrapolated to zero. Slabs and gases were relaxed in r²SCAN+rVV10. RPBE, rev-vdW-DF2 and HSE06 are single points on the r²SCAN+rVV10 structures and lattice, and of those only rev-vdW-DF2 has dispersion. The cell keeps the untreated lattice, so a modified layer can be strained. Energies have no zero-point, thermal or spin–orbit terms, and none is a barrier. Each slab's energy had a search for lower electronic states, spin-polarised ones included (a lighter one in HSE06). Each gas is the lowest of a few shapes, in each functional's own lowest spin, which needn't be the measured ground state.", "starting_surface": "Ti₃₆F₁₂H₁₂O₇₂, over 114.8 Å². The slab was cut from the bulk crystal, with 3 trilayers, of which the lowest is held. Some of the top layer's O were each exchanged for two F, at places that were sought with the learned potential PET-MAD and ranked in r²SCAN+rVV10. Its back has split water, which stands in for the crystal below. Binding on this face swings with the number of layers. On the bare slab, split water is bound about 0.1 eV (8%) more strongly than the mean for six and seven layers, and NH₃ within 2% of it. The slab's highest filled level lies in its lower half, about 0.3 eV inside the upper half's gap. The slab's lowest empty level lies in its lower half, about 0.2 eV inside the upper half's gap. This is the ordered form. One in which a few F have changed places with in-plane O is lower by about 0.01 eV for each F. All that, and any count in its name, describes the surface as it was first made. A further search with nothing added, on learned potentials and then in DFT, found a rearranged form, which is the start here. Its energy against the first, in eV a cell, is -0.50 in r²SCAN+rVV10, -1.44 in RPBE and -0.67 in rev-vdW-DF2. Back bonds broken: 5 Ti–O and 2 Ti–F. New ones: 1 Ti–F and 2 Ti–O. Some F has gone into the slab, down to 1.4 Å under the first form's top cation. Atoms other than H, N, O, S and halogens that lie over 1.2 Å from the first places that they best match: 1 Ti (up to 2.4 Å; 1 lifted, by up to 2.0). Its top, from which heights count, lies 1.7 Å above the first form's. A real surface needn't have this form.", "search": "Basin hopping with short anneals, on the learned potentials PET-MAD-XS and PET-MAD-S (1.6), which have no spin, tried 4,113 structures, with the added atoms on the surface, in its bonds and beneath it. From the lowest, 200 more were tried on another learned potential. The lowest from a search that began on the surface as it was first made was a start and a candidate too. The surface's own atoms could move, but none was added or lost. A structure didn't count if a molecule had come off (but for a hydride that hydrogen bonds hold), if two like added atoms had bonded, if one lay among the held atoms, or if it stood over 6 Å above the starting top. DFT calculated 22 of them and relaxed 16, with PET-MAD-S choosing the optimiser's steps. The lowest in this cell needn't be the real surface's form, nor one that it can reach.", "known_errors": "This surface's values haven't been checked against measurements. On elemental metals, r²SCAN+rVV10 overbound 14 measured adatoms by a mean 12% of their bonds (0.41 eV), and RPBE erred by 5%. Against nine measured enthalpies of reactions among main-group gases, the bare electronic energies were off by a mean 2% (0.16 eV) in r²SCAN+rVV10, 8% in RPBE, 5% in rev-vdW-DF2 and 2% in HSE06. Against four of tungsten's fluorides, which also lack spin–orbit coupling, r²SCAN+rVV10 overbound by a mean 7% (0.9 eV). Removal energies haven't been checked against measurements, and aren't etch rates. They can jump by several eV between coverages, with how well the hole heals. Of about 1,600 whose remaining atoms another calculation also reached, a fifth were over 10% lower with the rest in its lowest known form. RPBE's removal energies can be far below the others'. In one test each on Si, TiN and HfO₂, relaxing the slabs in RPBE at its own volume raised them by 1, 5 and 19% (up to 0.65 eV), which closed under a fifth of that difference. A second search, twice as hard and from another seed, ended over 0.05 eV a cell above or below the first in 3 of 78 plain overlayers, and in 33 of 76 rebuilt layers. Those 33 differed by a median 3% of the mean reaction energy (0.04 eV), and four by over 10%. On the same structures and one k-point, VASP differed from our DFT code by a mean 0.7% in both 173 reaction energies (0.01 eV) and 100 removal energies (0.03 eV). Lower structures can still have been missed. A rebuilt layer's shift of levels depends on the structure that its search ended in, which all the methods share. In 76 such layers a second search moved it by a mean 22% (0.24 eV) in r²SCAN+rVV10, and by up to 2 eV, with a change of sign. It moved 78 plain overlayers' shifts by a mean 4%, and seven of those by 0.05 to 0.5 eV.", "lowest_structure_in_r²SCAN+rVV10": "Back bonds broken in the cell: 10 (4 of them to the starting surface's bridging OH, NHₓ or F). Added atoms that lie beneath a neighbour, other than H on N, O or a halogen: 0. Atoms other than H, N, O, S and halogens that lie over 1.2 Å from the starting places that they best match: 2 Ti (up to 2.5 Å; 1 lifted by over 1.5 Å, and at most 2.0). Still whole: 0 of the 2 HF. New bonds among the surface's own atoms: 3 Ti–O and 4 Ti–F. These changes count from the rearranged start. Of the back bonds of the surface as it was first made it breaks fewer (6), so some may only undo that rearrangement.", "reaction_energies_eV (negative is downhill)": [{"reaction": "HF(g) → HF(surface, split or whole)", "mean_from_the_starting_surface": {"r²SCAN+rVV10": -0.96, "RPBE": -0.53, "rev-vdW-DF2": -0.84, "HSE06": -0.7}, "methods_on_its_sign": "they agree", "mean_from_1_to_2_in_the_cell": {"r²SCAN+rVV10": -0.85, "RPBE": -0.83, "rev-vdW-DF2": -0.84, "HSE06": -0.72}}], "taking_off_an_atom": {"about": "The energy to take one atom of the surface into the gas, alone or with ligands from within 5 Å. PET-MAD-S ranked up to 12 unlike atoms that have enough within that reach, mostly with only their own and the nearest others, and DFT relaxed what the easiest of those left behind. That had no further search, so each value is an upper bound on its reaction's energy in this cell. A lone atom was taken from a modified site. Bonds and moves are net changes, since a like atom can drop into the hole. Only these products were tried.", "from_this_surface": [{"leaves_as": "TiF₄(g)", "its_unpaired_electrons_in_r²SCAN+rVV10": 0, "energy_eV": {"r²SCAN+rVV10": 2.68, "RPBE": 0.3, "rev-vdW-DF2": 1.99, "HSE06": 1.62}, "methods_on_the_sign": "they agree", "bonds_cut": {"Ti–F": 4, "Ti–O": 1}, "its_ligands": "It had 4 of its 4 ligands already.", "atoms_tried": 4, "largest_move_of_the_rest_Å": 0.46}, {"leaves_as": "H₂O(g)", "its_unpaired_electrons_in_r²SCAN+rVV10": 0, "energy_eV": {"r²SCAN+rVV10": 1.9, "RPBE": 0.93, "rev-vdW-DF2": 1.68, "HSE06": 1.52}, "methods_on_the_sign": "they agree", "bonds_cut": {"O–H": 2, "Ti–O": 3}, "net_bonds_gained_by_the_rest": {"Ti–F": 2}, "its_ligands": "It had none of its 2 ligands, and took 2 from other atoms.", "atoms_tried": 2, "largest_move_of_the_rest_Å": 2.7, "with_the_rest_in_its_lowest_known_form": {"about": "Another calculation reached a lower structure of the remaining atoms, as the surface with O replaced by 2 F (1 in the cell). Getting there from this one may take several hops, which weren't calculated.", "energy_eV": {"r²SCAN+rVV10": 0.7, "RPBE": 0.35, "rev-vdW-DF2": 0.68, "HSE06": 0.52}}}]}, "the_modified_layer": {"about": "All in r²SCAN+rVV10, as means over each group. For the surface's own atoms, two numbers are the values before and after the modification. Bonds are judged by distance. A back bond joins two of the starting surface's atoms, other than H and terminal groups, and counts as broken once it's 25% longer or another atom has gone into it. ICOHP (more negative for a stronger covalent bond, and not a bond energy) and the bond order ICOBI come from our DFT code's own, still provisional projection, and compare only between bonds of the same elements. Bader's charges are left out where their basins are in doubt. Löwdin's depend on the projection, and show only trends. The starting surface already has atoms like the added ones, so which count as added, here and in the structure, goes only by matching their places, and differs from the net change. That also counts any contact that has only slipped across our limit for a bond, with hardly a move.", "added_atoms": [{"atoms": "1 F, bonded to 1 Ti", "height_over_those_Å": 1.69, "Bader_charge_e": -0.56, "Löwdin_charge_e": -0.33, "F–Ti": {"length_Å": 1.736, "ICOHP_eV": -6.67, "ICOBI": 1.02}}, {"atoms": "1 F, bonded to 2 Ti", "height_over_those_Å": 1.32, "Bader_charge_e": -0.73, "Löwdin_charge_e": -0.51, "F–Ti": {"length_Å": 2.019, "ICOHP_eV": -2.95, "ICOBI": 0.35}}, {"atoms": "2 H, bonded to 1 O", "height_over_those_Å": -0.65, "Bader_charge_e": 0.65, "Löwdin_charge_e": 0.4, "H–O": {"length_Å": 0.974, "ICOHP_eV": -9.59, "ICOBI": 0.74}}], "net_change_in_the_count_of_F_atoms, by_their_bonds_to_atoms_other_than_H": {"F with 2": 2}, "lowest_and_highest_added_atom_over_the_starting_top_Å": [-4.33, 0.03], "mean_distance_to_the_nearest_like_added_atom_Å": {"F": 5.1, "H": 6.48}, "the_surface's_atoms": [{"atoms": "2 O, bonded to 1 H of the added atoms", "rise_Å": -0.82, "Bader_charge_e": [-1.11, -1.29], "change_of_Löwdin_charge_e": -0.1, "back_bonds_an_atom": {"before": 2.5, "kept": 2.0, "broken": 0.5, "new": {"Ti": 1.0}}, "kept_back_bonds": {"to": "Ti", "length_Å": [1.925, 2.114], "ICOHP_eV": [-4.62, -2.54], "ICOBI": [0.71, 0.337]}}, {"atoms": "2 Ti, bonded to 1 F of the added atoms", "rise_Å": -0.26, "Bader_charge_e": [2.36, 2.39], "change_of_Löwdin_charge_e": 0.03, "back_bonds_an_atom": {"before": 6.0, "kept": 5.0, "broken": 1.0}, "kept_back_bonds": {"to": "F, O", "length_Å": [2.009, 1.947], "ICOHP_eV": [-3.68, -4.41], "ICOBI": [0.52, 0.659]}}, {"atoms": "1 lifted Ti, bonded to 1 F of the added atoms", "rise_Å": 2.03, "Bader_charge_e": [2.41, 2.51], "change_of_Löwdin_charge_e": 0.17, "back_bonds_an_atom": {"before": 6.0, "kept": 3.0, "broken": 3.0, "new": {"F": 2.0}}, "kept_back_bonds": {"to": "F, O", "length_Å": [1.974, 1.972], "ICOHP_eV": [-3.6, -3.49], "ICOBI": [0.469, 0.47]}}], "broken_back_bonds_in_the_cell": 10}, "levels_eV": {"about": "The edges are the highest filled and lowest empty levels on the mesh, from the vacuum over the top face. The whole slab's are often states of its untreated back, so the upper half's take only levels with a third or more of their weight above about the starting slab's middle, and can jump by 1 eV or more as a level crosses that share. They are a thin slab's, which may be surface states, and aren't the bulk's ionisation energy or electron affinity.", "edges": {"r²SCAN+rVV10": {"before": {"whole_slab": [-8.79, -6.57], "upper_half": [-9.17, -6.19]}, "after": {"whole_slab": [-8.35, -6.12], "upper_half": [-8.76, -5.72]}}, "HSE06": {"before": {"whole_slab": [-9.61, -6.24], "upper_half": [-10.01, -5.81]}, "after": {"whole_slab": [-9.11, -5.73], "upper_half": [-9.54, -5.25]}}}, "rise_of_the_vacuum_level_over_the_held_atoms'_potential": {"r²SCAN+rVV10": -0.44, "RPBE": -0.39, "rev-vdW-DF2": -0.39, "HSE06": -0.5}}, "other_structures": {"others_that_r²SCAN+rVV10_relaxed_to_within_0.01_to_0.2_eV_a_cell": 1, "some_with_other_sites_or_bonds (which needn't be the next lowest)": [{"r²SCAN+rVV10_energy_above_this_one_eV_a_cell": 0.22, "added_atoms": "1 F bonded to 1 H; 1 F bonded to 1 Ti; 1 H bonded to 1 F; 1 H bonded to 1 O. Broken bonds of the surface's own: 0."}]}, "structure": {"about": "Relaxed in r²SCAN+rVV10, in Cartesian Å, and without its 60 deepest atoms.", "cell": [[10.972, 0.0, 0.0], [3.312, 10.46, 0.0], [0.0, 0.0, 30.0]], "added": ["F 10.77 2.78 14.42", "F 6.68 0.87 12.03", "H 10.90 2.60 10.06", "H 7.07 7.83 10.06"], "others": ["F 6.94 8.01 14.42", "F 11.85 8.81 12.85", "F 4.70 3.58 12.85", "Ti 11.01 2.46 12.73", "Ti 7.18 7.69 12.73", "F 9.02 7.31 12.70", "F 10.81 0.59 12.70", "F 1.88 2.08 12.70", "F 6.98 5.82 12.70", "F 7.65 9.47 12.20", "F 11.48 4.24 12.20", "F 9.17 2.55 12.20", "F 5.34 7.78 12.20", "F 2.85 6.10 12.03", "Ti 11.86 8.78 11.10", "Ti 4.72 3.55 11.10", "O 8.99 5.22 10.98", "O 5.16 10.45 10.98", "O 2.89 8.58 10.97", "O 6.72 3.35 10.97", "O 11.46 6.82 10.97", "O 4.31 1.59 10.97", "O 9.01 0.16 10.84", "O 9.97 8.90 10.84", "O 5.18 5.39 10.84", "O 2.83 3.67 10.84", "O 11.33 2.02 10.71", "O 7.50 7.25 10.71", "Ti 7.93 1.76 10.71", "Ti 4.10 6.99 10.71", "Ti 12.60 5.18 10.71", "Ti 8.77 10.41 10.71", "Ti 7.20 5.13 10.69", "Ti 3.36 10.36 10.69", "Ti 9.62 6.90 10.69", "Ti 2.47 1.67 10.69", "O 2.83 6.14 9.54", "O 6.66 0.91 9.54", "O 7.72 9.72 9.47", "O 11.55 4.49 9.47", "O 8.91 2.56 9.47", "O 5.08 7.79 9.47", "O 3.33 10.44 8.85", "O 7.16 5.21 8.85", "O 9.55 6.96 8.85", "O 2.41 1.73 8.85", "O 4.78 3.47 8.84", "O 11.93 8.70 8.84", "O 7.17 7.70 7.60", "O 11.00 2.47 7.60", "Ti 11.44 4.37 7.59", "Ti 7.60 9.61 7.59", "Ti 5.22 7.86 7.59", "Ti 9.05 2.63 7.59", "Ti 5.92 4.34 7.59", "Ti 13.06 9.56 7.59", "Ti 10.76 7.89 7.58", "Ti 3.62 2.66 7.58", "O 9.51 4.51 7.54", "O 5.68 9.74 7.54", "O 2.43 4.21 7.52", "O 9.57 9.44 7.52", "O 4.78 5.94 7.52", "O 8.61 0.71 7.52", "Ti 2.85 6.11 7.51", "Ti 6.68 0.87 7.51", "O 7.11 2.76 7.50", "O 4.75 1.04 7.50", "O 3.28 7.99 7.50", "O 11.90 6.27 7.50", "Ti 1.20 0.88 7.43", "Ti 8.34 6.11 7.43"]}, "run_times": ["r²SCAN+rVV10 relaxation of the starting surface in our DFT code, with other functionals' single points, 2 runs (132 atoms): 666 to 980 s each on 16 vCPUs (AMD EPYC, Intel Xeon).", "r²SCAN+rVV10 relaxations of a gas in our DFT code, with other functionals' single points, 3 runs (2 to 5 atoms): 167 to 1,851 s each on 8 vCPUs (AMD EPYC).", "relaxations with the treatment undone, on the learned potential PET-MAD-S (1.6): 132 s on 16 vCPUs (Intel Xeon).", "HSE06 single points in our DFT code, from r²SCAN+rVV10's states, 2 runs (132 to 133 atoms): 2,094 to 3,519 s each on 32 vCPUs (Intel Xeon).", "basin hopping on the learned potentials PET-MAD-XS and PET-MAD-S (1.6), 3 runs (136 atoms): 1,105 to 1,633 s each on 16 vCPUs (AMD EPYC, Intel Xeon).", "random changes to structures, with no calculation: 10 s on 4 vCPUs (Intel Xeon).", "relaxations with a learned potential, and not DFT (136 atoms): 39 s on one shared H100.", "r²SCAN+rVV10 relaxations of a coverage's candidates in our DFT code, with other functionals' single points (136 atoms): 9,988 s on 16 vCPUs (AMD EPYC 9755).", "r²SCAN+rVV10 relaxations of the surfaces that products leave behind, in our DFT code, with other functionals' single points (131 atoms): 1,527 s on 16 vCPUs (AMD EPYC)."]}